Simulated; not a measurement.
{"formula": "LaAgAu2", "space_group": "Pmmn", "property": "electric field gradients and quadrupole couplings", "method": {"name": "r²SCAN", "program": "dft", "known_error": "These runs use's own PAW data, which differ from the ground state's."}, "notes": ["The gradients are for atoms at rest. Vzz is the tensor's principal value of largest size. A coupling is the size of eQVzz/h, for the isotope's tabulated quadrupole moment Q (Stone, IAEA, INDC(NDS)-0833, 2021).", "Spin–orbit coupling is left out, which can move the gradients at and beside Au. In our tests it moved some heavy elements' by next to nothing, and Bi's in Bi₂Se₃ by over half."], "caution": "Some of these results are doubtful; see the notes after them.", "values": {"sites": {"La": {"Vzz_1e21_V_per_m2": -0.75, "asymmetry": 0.6, "isotope": "139La", "quadrupole_coupling_size_MHz": 3.72, "highest_NQR_line_MHz": 0.766}, "Ag": {"Vzz_1e21_V_per_m2": 4.64, "asymmetry": 0.99}, "Au": {"Vzz_1e21_V_per_m2": 12.6, "asymmetry": 0.76, "Vzz_axis": "towards a neighbouring La", "isotope": "197Au", "quadrupole_coupling_size_MHz": 166, "highest_NQR_line_MHz": 90.8}}}, "structure": {"origin_choice": 2, "cell": {"a": 4.806, "b": 7.023, "c": 5.387}, "sites": [["La", "2a", 0.25, 0.25, 0.1795], ["Ag", "2b", 0.25, 0.75, 0.2673], ["Au", "4e", 0.25, 0.4785, 0.6853]], "relaxed_in": "r²SCAN", "starting_structure": "a calculated one from the Open Quantum Materials Database"}, "ground_state": {"method": "r²SCAN", "program": "dft", "energy_above_hull_meV_per_atom": 31, "magnetic_order": "none"}, "notes_on_the_results": {"notes": ["By Löwdin's projections in the DFT code, Au's d orbitals hold 9.67 electrons, and dxy + dx²−y² − (dxz + dyz)/2 − dz² is +0.01, with z along the axis of Vzz. These counts move charge from anions to cations, so they compare only between sites with like neighbours, and to about 0.03 electron. A positive imbalance makes Vzz more positive, but uneven p orbitals, which aren't counted, often outweigh it.", "The gradient at Au is less sure than the known error says. Those of linear gold(I) were 11 to 38% too small, and those of square-planar gold(III) up to 1.9 mm/s off, most of all where the measured one is near zero.", "At La and Ag, a coarser mesh of k-points may change the gradient by up to a quarter, or by 0.04 × 10²¹ V/m² where it is small.", "Where the asymmetry is near 1, Vzz's sign and axis say little."]}, "run_times": {"this_property": ["r²SCAN single point with electric field gradients (8 atoms, 2,112 k-points): 1.8 min on 4 vCPUs (Intel Xeon).", "r²SCAN single point with electric field gradients on a coarser k-mesh as a check (8 atoms, 1,080 k-points): 1.8 min on 4 vCPUs (Intel Xeon).", "r²SCAN single point (8 atoms, 480 k-points): 47 s on 4 vCPUs (Intel Xeon).", "Together these used 17 vCPU-minutes."]}}